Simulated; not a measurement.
{"film": "Ru", "face": "Ru(10-11)", "precursor": "Ru(EtCp)(dmpd)", "co_reactants": ["NH3"], "abbreviations": {"dmpd": "2,4-dimethylpentadienyl, C7H11", "Hdmpd": "2,4-dimethyl-1,3-pentadiene, C7H12", "EtCpH": "1-ethylcyclopentadiene, C7H10", "EtCp": "ethylcyclopentadienyl, C7H9"}, "about": "A calculated cycle of thermal atomic layer deposition (ALD), in growth on one face of the film itself, so it says nothing of nucleation on another material. Its values are calculated, and use a measurement only where they say so. The precursor and the process may never have been tried, and volatility wasn't calculated. * marks an adsorbed species, (g) a gas and (s) a solid. Formulas show which atoms are joined, and no multiple bonds.", "caveat": "In rev-vdW-DF2's tests of this slab with Cl, CO and an adatom, a finer k-mesh than the energies' moved an energy of adsorption by up to 0.02 eV (1.0%), a wider cell (where the site was the same) by 0.008 eV (0.4%), and more held layers by 0.09 eV (4.8%), where the percentages are of those energies' mean size.", "series": ["Thermal ALD on Ru(10-11) with NH3, in which the metal's precursor changes", "Thermal ALD on Ru(10-11) from Ru(EtCp)(dmpd), in which the co-reactant changes", "Thermal ALD from Ru(EtCp)(dmpd) and NH3, in which the film or its face changes"], "conditions": "Ru(EtCp)(dmpd) at 10 Pa for 2 s, then NH3 at 100 Pa for 10 s, each followed by 5 s in vacuum.", "method": {"slab": "The slab was cut from the crystal at rev-vdW-DF2's lattice (a = 2.711, c = 4.276 Å), and is 6.5 Å thick, with its lowest 50% of atoms held. In rev-vdW-DF2 its surface energy is 10% above that of the lowest face that was tried, (0001).", "dft": "Plane-wave PAW DFT in our DFT code. Each adsorbed fragment and each step was calculated alone on a slab about 11 to 14 Å wide. Learned potentials proposed poses and paths, and rev-vdW-DF2 gave the structures and the adsorbates' harmonic vibrations. r²SCAN+rVV10, optB88-vdW and RPBE are single points on those. optB88-vdW is close kin to rev-vdW-DF2, so their agreement shows little. RPBE has no dispersion, and can leave a molecule unbound on those structures, which acts as a false barrier to its landing, so its kinetics means little for bulky precursors.", "network": "The steps were listed by rule: the loss of each ligand, the scissions of small fragments, chosen transfers of H and of ligands, and the ways to volatile products. A step outside that list may be faster. A metal complex or silane that any of our cycles doses is taken only in the pose in which it lands, even where a step makes it on the face. Some have a form that is lower by 0.2 to about 2 eV, so such a step can be far too slow. A larger ligand breaks down only by the one or two routes that a rough search with the learned potential PET-MAD found easiest, and takes H in one order. That choice matters: for one Ru precursor, adding other cycles' carbon fragments cut the growth 7 to 600 times, and the precursor's own deposition thousands of times.", "rates": "Harmonic transition-state theory, on the adsorbates' own modes less a saddle's lowest, with those under 50 cm⁻¹ raised to that, and ideal gases with their full entropy. There's no tunnelling, and equivalent paths count once. Diffusion and a molecule's landing in its adsorbed state are assumed to have no barrier. An atom joins or leaves a solid, with no barrier, as a bare adatom. On a flat face a lone one usually lies well above the solid, so the last ligand may leave more easily at a real step or island. A metal atom can also do so with one of the face's O, as at a kink, and in a further run with one halogen. Either can give etching, which may or may not be real. Where DFT's layers of a compound film's own elements, or of Al or Zn, gather into islands, atoms also pass straight between those and the solids, which can speed etching as well as growth, though a step's values are a lone adatom's. Other atoms first have to leave theirs.", "simulation": "Our own mean-field rate equations, with 15 sites a nm² and nothing fitted to measurements, ran from the clean face for up to 100 cycles. Residues can go on building up for thousands, so even a growth that isn't marked as still changing may later fall, or stop. By-products never return, one with a metal, Si or B but no C or H leaves no faster than its vapour pressure in that functional allows (where it isn't also a reactant, and the calculated solids and 100 Pa of O2 can make it up; RPBE's is often many powers of ten above the others', and can give false etching), and the face keeps its structure. In a cycle, residues stay on top and block the face, and a solid that their chemical potentials favour is only noted. The precursor was also run by itself, on the steps that all its cycles on this face share, and once more with its metal's carbides, nitrides, oxides and phosphides free to grow and one atomic layer of the film within reach. Any carbon of its own can also become graphite, with no barrier, in a third such run, and in no other. In those three its own O, and its N except on a nitride, are crowded as its other fragments are. No other solid has a surface of its own, so the model can miss the growth of an oxide that ends a real window. The cycles ended sooner only where they repeated exactly, or were very slow to integrate. Any others are marked as still changing if their deposit varied by over 5% plus 0.005 atoms a nm² in the last 30, unless they swing. A swing's mean can depend on the time steps. Bare foreign adatoms that are under 1e-20 a site name no solid, unless the face also holds islands of them, or bare carbon chains.", "crowding": "A fragment's binding weakens as in DFT's layers of it, or of one with the same two or more atoms other than H, and steeply beyond the densest, which a small cell can make too sharp for a large ligand. Any other, and NH3, is raised by the layer's spreading pressure times its van der Waals footprint, and if it's volatile by at most its binding. Any attraction in DFT's layers is left out, unless single atoms gather into islands. A gas with a calculated vapour pressure counts as volatile above 1e-4 Pa, a sharp switch that can itself start or stop the growth. Only this cycle's own layers lend their curves, so another cycle on this face may crowd the same fragment differently. A molecule that may lie on top of the layer takes almost no room, so one that evaporates slowly can pile up past a layer. A metal complex's saddle is raised as its reactants are, and any other by the mean of its two sides. There are no hydrogen bonds between unlike species, so NH3 and H2O are hindered too much. In 5678 of our rev-vdW-DF2 calculations of a fragment or a saddle in a layer of another, made after this rule was chosen, the mean rise was 0.52 eV, and 0.80 eV by this rule, whose mean error was 0.50 eV (77% of the rises' mean size). 40% of those layers were of O, CO, Cl or F, and 75% on pure metals. A full layer can jam, since a step's products need their whole size in it, which can give a false lack of growth. Growth can be very sensitive to those sizes: making one residue 7% smaller cut one cycle's a hundredfold, and giving fragments that differ only in H their own sizes, in place of one, moved some onsets by over 200 K, in several functionals alike. The model also assumes that H crowds only H, that bare metal atoms crowd only each other, that a co-reactant's own O, N, halogen, Si, B, Al or Zn species crowd only each other (but for O beside a halide or oxide precursor), and that all the rest crowd each other. In DFT's layers those groups do crowd each other. The assumption stands in for a real layer's defects and for reactions on top of it, so the groups' amounts can add up to more than a real face holds. One further run has a single group. Where a layer was calculated in two cells, and its lone fragment binds more strongly in the wider one than in the narrower, that gain is left out, as is any smaller repulsion."}, "checks_against_measurements": ["This model missed our pass mark against published processes (70% of each outcome right, and temperatures within 50 K, better than guessing their median and 75% in order). So did an earlier version, whose cases guided its changes. It ran at its own doses, on flat faces, and is fitted to no case, but wasn't built blind to any. Growth counted, self-limited or not, at any temperature that the paper tried, unless one foreign solid stayed favoured. The figures are rev-vdW-DF2's. Its new cases are too few for a pass. Of 6 processes that grew the metal, it grew it in 3, but all of those are just old cases with one more dose. In 6 that grew an oxide or a nitride, it grew no metal, but nothing else either. For 7 precursors, its temperatures of decomposition were a mean 219 K from the published ones (42% of the absolute temperature; +162 K with its sign), or 120 K (23%; +40 K) if their carbon can become graphite, against 85 K for guessing their median. Many of the published ones are only upper bounds, and one is disputed. On the old cases, which are no test of the changes, it grew the metal in 19 of the 24 that did (RPBE in 4, and rev-vdW-DF2 in 2 if every adsorbate crowds every other), and wrongly in 3 of the 11 that didn't. It was off by 78 K (16%; +58 K) in 18 lowest reported temperatures of growth, against 47 K for guessing, and by 267 K (50%; +255 K) in 8 of decomposition, or 126 K (24%; +37 K) with graphite, against 86 K. Temperatures outside 50 to 650 °C count as those ends, and without graphite 9 of the 15 precursors didn't decompose below 650 °C. Most of the processes that grew the metal burn the ligands of Ru, Rh or Ir, and none confirms the model's growth from a chloride, or of a silicide or an aluminide.", "The model also missed our pass mark on published processes for Co, Cu, Ni, Pt, W and four nitrides, with no silicide or aluminide among them. They were listed beforehand, but the model was then changed after runs on closely related cycles, and a few weren't calculated. In rev-vdW-DF2 it grew the metal in 13 of 15 that did (7 if every adsorbate crowds every other, and 4 in RPBE), though two of those were only a Cu precursor's own decomposition. The count stayed at 13 until more of nitrogen's steps were added, which made it 14, but that came after these results had been seen, so the gain is no test. It grew the metal in just 2 of 12 more that had been set aside as poorer tests. It grew a conducting nitride in 2 of 10 that did, and only from 450 °C. Of 28 that gave an oxide, another nitride or nothing, it wrongly grew the conductor in 11 (4 with that crowding), and nothing in 14. With O₂ or O₃ as the only co-reactant, all 12 processes of Co, Cu, Ni and W really gave oxides, but it gave the metal in 7. It was off by a mean 122 K (23% of the absolute temperature; +89 K with its sign) in 11 lowest reported temperatures of growth, most of all on the nitrides, against 79 K for guessing their median. In 11 temperatures of decomposition, many only bounds and none on Cu or Ni, it was off by 264 K (51%; +264 K), or 135 K (26%; +84 K) with graphite, against 66 K. Those figures count as 650 °C the 2 that didn't grow below that, and the 7 that didn't decompose (1 with graphite).", "Against the tabulated enthalpies of 26 whole reactions of 12 precursors (halides, carbonyls and RuO₄), for each molecule of precursor, the mean absolute error was 1.57 eV (47% of the mean size) in rev-vdW-DF2, 1.59 (47%) in r²SCAN+rVV10, 1.94 (57%) in optB88-vdW and 1.76 (52%) in RPBE. Every one was too far uphill in every method, so the methods' spread doesn't show this error. VASP repeated three of them in all but RPBE, and was a further 0.05 to 0.36 eV uphill (2% to 13% of the error). In rev-vdW-DF2, 93 differences between them of over 0.3 eV (5.1 on average) were 15% off, and 95% had the right sign. So rev-vdW-DF2 missed our pass mark (0.5 eV and 15%). For 3 that burn two precursors' ligands, the mean absolute error was 5.53 eV (8.9% of the mean size) in rev-vdW-DF2, 4.46 (7.1%) in r²SCAN+rVV10, 5.67 (9.1%) in optB88-vdW and 4.88 (7.8%) in RPBE. So rev-vdW-DF2 missed our pass mark (the same).", "Against 15 barriers of small molecules on Ru, Rh, Ir and NiAl, derived from measurements (three are those of functionals that match molecular beams, one of them RPBE), the mean absolute error was 0.41 eV (46% of the mean size) in rev-vdW-DF2, 0.50 (55%) in r²SCAN+rVV10, 0.35 (39%) in optB88-vdW and 0.16 (18%) in RPBE. On average rev-vdW-DF2 put the 7 from the gas 0.56 eV (77%) too low, the 5 splittings on the surface 0.29 eV (31%) too low and the 3 recombinations 0.28 eV (22%) too high. In rev-vdW-DF2, 29 differences between them of over 0.2 eV (0.87 on average) were 58% off, and 86% had the right sign. So rev-vdW-DF2 missed our pass mark (0.2 eV and 25%, with differences under 50% off and 85% right in sign). RPBE met it. Trends between faces are barely tested. No measured case had a halogen, a precursor or a large ligand, or was on Mo or a silicide.", "Against 9 binding energies of H, O and small molecules on Ru, Rh and Ir, derived from measurements, the mean absolute error was 0.33 eV (29% of the mean size) in rev-vdW-DF2, 0.49 (43%) in r²SCAN+rVV10, 0.33 (29%) in optB88-vdW and 0.29 (25%) in RPBE. In rev-vdW-DF2, all of them were too strong. RPBE's error is mostly that of NH₃ and two alkanes, which it binds too weakly or not at all. In rev-vdW-DF2, 7 differences between them of over 0.2 eV (0.61 on average) were 25% off, and 100% had the right sign. So rev-vdW-DF2 missed our pass mark (0.2 eV and 25%, with differences under 50% off and 85% right in sign). Trends between faces are barely tested. No measured case had a halogen, a precursor or a large ligand, or was on Mo or a compound."], "this_network": {"fragments": 90, "steps": {"with a saddle": 113, "with no saddle on their lowest proposed path": 2, "with an estimated top": 6}, "layers": 13}, "how_steps_are_given": "Each functional's list is the reaction energy and the barrier (electronic, in eV), and log10 of the rate constant per second at 200, 300 and 400 °C. All are for the bare face, and count from reactants that lie apart, so crowding changes them. A rate is the constant times each reactant's coverage, and a landing's is for one site at its dose's pressure. The bonds and the prefactor are rev-vdW-DF2's, and the prefactor goes with the electronic barrier at 300 °C. The lists of fastest steps rank only scissions, chosen transfers and desorption, and not additions or most other reverse steps, which may be faster.", "cycle": {"simulation": "rev-vdW-DF2's at 400 °C", "outcome": "self-limited growth", "its last cycle's balance for each Ru atom, to two figures, without traces but with side reactions, which an endless supply of gas can make huge": "Ru(EtCp)(dmpd)(g) + 1800 NH3(g) → Ru(s) + 14 HCN(g) + 2700 H2(g) + 880 N2(g)", "route": "One closed route along that cycle's net flows, for one unit of Ru. Others run beside it, so its net reaction needn't be the balance.", "net": {"reaction": "Ru(EtCp)(dmpd)(g) + 14 NH3(g) → Ru(s) + 14 HCN(g) + 24 H2(g)", "electronic energy, and free energy at 200, 300 and 400 °C with each gas at 1 bar, in eV": {"rev-vdW-DF2": [30.82, 10.53, 7.45, 4.31], "r²SCAN+rVV10": [34.41, 14.12, 11.04, 7.9], "optB88-vdW": [29.27, 8.98, 5.91, 2.77], "RPBE": [28.67, 8.38, 5.3, 2.17]}, "agreement": "The functionals agree on the sign at 300 °C, where they differ by up to 5.74 eV, or 77% of its mean size.", "by_other_methods": {"about": "Enthalpy at 298 K, partly from measurement. The gases and the solid's free atoms are in each method, in Gaussians, with rev-vdW-DF2's vibrations. The atoms condense by their elements' measured enthalpies of sublimation (CRC Handbook, 2000), and a compound forms from its elements in rev-vdW-DF2. It has no spin–orbit coupling, whose lowering of a heavy atom would put deposition further downhill. No rate or simulation uses it. Against the tabulated enthalpies of 12 reductions of gaseous halides and oxides by H₂, the mean absolute error was 0.46 eV (20% of the mean size) in ωB97M-V, 0.55 (23%) in ωB97M(2) and 0.35 (15%) in CCSD(T). So ωB97M-V missed our pass mark (0.5 eV and 15%). On the 26 reactions by which the slabs' methods were checked, the mean absolute error was 0.72 eV (21% of the mean size) in ωB97M-V, 0.85 (25%) in ωB97M(2) and 0.32 (9.4%) in CCSD(T). On the 3 that burn ligands, the mean absolute error was 1.68 eV (2.7% of the mean size) in ωB97M-V, 1.68 (2.7%) in ωB97M(2) and 0.32 (2.1%) in CCSD(T) (on the 1 that gave a value). No scored case had Rh or Ir.", "enthalpy_at_25_°C_eV": {"CCSD(T)": 24.46, "ωB97M-V": 26.07, "ωB97M(2)": 25.59}}}, "doses": [{"dose": "Ru(EtCp)(dmpd)", "sum": "Ru(EtCp)(dmpd)(g) → Ru(s) + CCHCHCC* + CCHCHC* + 8 H2(g) + 5 C*", "steps": [{"step": "Ru(EtCp)(dmpd)(g) → Ru(EtCp)(dmpd)*", "rev-vdW-DF2": [-1.8, 0.0, 3.7, 3.6, 3.6], "r²SCAN+rVV10": [-2.29, 0.0, 3.7, 3.6, 3.6], "optB88-vdW": [-1.74, 0.0, 3.7, 3.6, 3.6], "RPBE": [0.75, 0.75, -8.8, -7.5, -6.5]}, {"step": "Ru(EtCp)(dmpd)* → Ru(cyclo[C(CHCH3)CHCHCHCH])(dmpd)* + H*", "rev-vdW-DF2": [-3.06, 0.34, 10.5, 10.9, 11.2], "r²SCAN+rVV10": [-3.33, 0.36, 10.3, 10.8, 11.1], "optB88-vdW": [-2.86, 0.5, 8.8, 9.5, 10.0], "RPBE": [-1.83, 0.3, 10.9, 11.2, 11.5], "bonds_at_the_saddle": "C–H 1.47 Å", "log10_prefactor": 13.9}, {"step": "Ru(cyclo[C(CHCH3)CHCHCHCH])(dmpd)* → Ru(dmpd)* + cyclo[C(CHCH3)CHCHCHCH]*", "rev-vdW-DF2": [-1.03, 0.37, 9.7, 10.2, 10.6], "r²SCAN+rVV10": [-1.13, 9.2, 9.8, 10.2], "optB88-vdW": [-0.98, 0.45, 8.8, 9.4, 9.9], "RPBE": [-1.15, 9.2, 9.8, 10.2], "bonds_at_the_saddle": "Ru–C 2.52 Å", "log10_prefactor": 13.4}, {"step": "Ru(dmpd)* → Ru* + dmpd*", "note": "Its lowest proposed path had no saddle. Any further barrier is the height of a pose on that path over the lowest one.", "rev-vdW-DF2": [-0.09, 9.2, 9.9, 10.4], "r²SCAN+rVV10": [-0.05, 0.47, 8.6, 9.4, 9.9], "optB88-vdW": [0.02, 0.47, 8.7, 9.4, 10.0], "RPBE": [0.01, 0.58, 7.5, 8.4, 9.1], "log10_prefactor": 13.5}, {"step": "dmpd* → CH3C(CH2)CC(CH2)CH3* + H*", "rev-vdW-DF2": [0.29, 11.2, 11.5, 11.8], "r²SCAN+rVV10": [-0.45, 0.31, 10.9, 11.4, 11.7], "optB88-vdW": [-0.39, 0.34, 10.7, 11.2, 11.5], "RPBE": [-0.42, 0.33, 10.8, 11.2, 11.6], "bonds_at_the_saddle": "C–H 1.63 Å", "log10_prefactor": 14.1}, {"step": "CH3C(CH2)CC(CH2)CH3* → CH3C(CH)CC(CH2)CH3* + H*", "rev-vdW-DF2": [-0.51, 0.24, 11.6, 11.9, 12.2], "r²SCAN+rVV10": [-0.66, 0.24, 11.6, 11.9, 12.1], "optB88-vdW": [-0.36, 0.27, 11.3, 11.7, 11.9], "RPBE": [-0.45, 0.27, 11.3, 11.7, 11.9], "bonds_at_the_saddle": "C–H 1.58 Å", "log10_prefactor": 14.0}, {"step": "CH3C(CH)CC(CH2)CH3* → CH3C(CH)CC(CH)CH3* + H*", "rev-vdW-DF2": [-0.42, 0.43, 10.0, 10.7, 11.1], "r²SCAN+rVV10": [-0.48, 0.47, 9.6, 10.3, 10.8], "optB88-vdW": [-0.37, 0.46, 9.7, 10.4, 10.9], "RPBE": [0.5, 9.3, 10.1, 10.6], "bonds_at_the_saddle": "C–H 1.54 Å", "log10_prefactor": 14.5}, {"step": "CH3C(CH)CC(CH)CH3* → CH3C(C)CC(CH)CH3* + H*", "rev-vdW-DF2": [-0.3, 0.63, 8.2, 9.1, 9.8], "r²SCAN+rVV10": [-0.34, 0.67, 7.8, 8.8, 9.5], "optB88-vdW": [-0.24, 0.67, 7.7, 8.8, 9.5], "RPBE": [-0.24, 0.7, 7.4, 8.5, 9.3], "bonds_at_the_saddle": "C–H 1.66 Å", "log10_prefactor": 14.7}, {"step": "cyclo[C(CHCH3)CHCHCHCH]* → cyclo[C(CHCH2)CHCHCHCH]* + H*", "rev-vdW-DF2": [-0.44, 0.32, 10.7, 11.1, 11.4], "r²SCAN+rVV10": [-0.5, 0.31, 10.8, 11.2, 11.5], "optB88-vdW": [-0.39, 9.7, 10.3, 10.7], "RPBE": [-0.25, 0.45, 9.3, 9.9, 10.4], "bonds_at_the_saddle": "C–H 1.48 Å", "log10_prefactor": 13.9}, {"step": "cyclo[C(CHCH2)CHCHCHCH]* → cyclo[C(CHCH)CHCHCHCH]* + H*", "rev-vdW-DF2": [-0.28, 0.42, 9.8, 10.4, 10.8], "r²SCAN+rVV10": [-0.37, 0.43, 9.7, 10.3, 10.8], "optB88-vdW": [-0.18, 0.47, 9.3, 10.0, 10.5], "RPBE": [-0.22, 0.47, 9.3, 10.0, 10.5], "bonds_at_the_saddle": "C–H 1.63 Å", "log10_prefactor": 14.1}, {"step": "CH3C(C)CC(CH)CH3* → CH3C(C)CH* + CH3CC*", "rev-vdW-DF2": [-0.5, 0.79, 5.6, 7.0, 8.0], "r²SCAN+rVV10": [-0.58, 0.81, 5.4, 6.8, 7.8], "optB88-vdW": [0.89, 4.6, 6.1, 7.2], "RPBE": [-0.58, 0.91, 4.3, 5.9, 7.1], "bonds_at_the_saddle": "C–C 1.92 Å", "log10_prefactor": 13.9}, {"step": "cyclo[C(CHCH)CHCHCHCH]* → cyclo[C(CHC)CHCHCHCH]* + H*", "rev-vdW-DF2": [-0.42, 0.4, 10.0, 10.6, 11.0], "r²SCAN+rVV10": [-0.48, 0.4, 10.1, 10.6, 11.0], "optB88-vdW": [-0.33, 0.46, 9.3, 10.0, 10.5], "RPBE": [-0.38, 0.44, 9.5, 10.2, 10.7], "bonds_at_the_saddle": "C–H 1.61 Å", "log10_prefactor": 14.1}, {"step": "cyclo[C(CHC)CHCHCHCH]* → CHCHCHCHCCHC*", "rev-vdW-DF2": [0.11, 0.82, 5.0, 6.3, 7.3], "r²SCAN+rVV10": [0.05, 0.84, 4.7, 6.1, 7.1], "optB88-vdW": [0.16, 0.9, 4.1, 5.6, 6.7], "RPBE": [0.21, 0.91, 4.0, 5.5, 6.6], "bonds_at_the_saddle": "C–C 1.87 Å", "log10_prefactor": 13.5}, {"step": "CHCHCHCHCCHC* → CCHCHCHCCHC* + H*", "rev-vdW-DF2": [-0.68, 0.22, 12.1, 12.4, 12.6], "r²SCAN+rVV10": [-0.8, 0.2, 12.4, 12.6, 12.7], "optB88-vdW": [-0.57, 0.32, 11.0, 11.5, 11.8], "RPBE": [-0.68, 0.25, 11.8, 12.1, 12.3], "bonds_at_the_saddle": "C–H 1.46 Å", "log10_prefactor": 14.3}, {"step": "CCHCHCHCCHC* → CCHCCHCHCC* + H*", "rev-vdW-DF2": [0.11, 0.89, 5.3, 6.7, 7.8], "r²SCAN+rVV10": [0.07, 0.88, 5.4, 6.8, 7.8], "optB88-vdW": [0.15, 0.95, 4.7, 6.2, 7.3], "RPBE": [0.16, 0.98, 4.3, 5.9, 7.0], "bonds_at_the_saddle": "C–H 1.69 Å", "log10_prefactor": 14.5}, {"step": "CCHCCHCHCC* → CHCCHCHCC* + C*", "rev-vdW-DF2": [-0.64, 0.95, 3.9, 5.6, 6.8], "r²SCAN+rVV10": [-0.74, 0.95, 3.9, 5.6, 6.8], "optB88-vdW": [-0.55, 1.06, 2.8, 4.7, 6.0], "RPBE": [-0.55, 0.97, 3.7, 5.4, 6.6], "bonds_at_the_saddle": "C–C 1.79 Å", "log10_prefactor": 13.9}, {"step": "CHCCHCHCC* → CCHCHCC* + CH*", "rev-vdW-DF2": [-0.53, 0.98, 3.7, 5.5, 6.8], "r²SCAN+rVV10": [-0.61, 1.02, 3.3, 5.2, 6.5], "optB88-vdW": [-0.51, 1.03, 3.2, 5.0, 6.4], "RPBE": [-0.65, 0.9, 4.6, 6.2, 7.4], "bonds_at_the_saddle": "C–C 1.86 Å", "log10_prefactor": 14.1}, {"step": "CH3C(C)CH* → CH3CC* + CH*", "rev-vdW-DF2": [-0.68, 0.59, 7.0, 8.0, 8.8], "r²SCAN+rVV10": [-0.74, 0.63, 6.6, 7.7, 8.5], "optB88-vdW": [-0.68, 0.64, 6.5, 7.6, 8.4], "RPBE": [-0.66, 0.66, 6.3, 7.4, 8.2], "bonds_at_the_saddle": "C–C 1.84 Å", "log10_prefactor": 13.2}, {"step": "CH3CC* → CH3C* + C*", "times": "2", "rev-vdW-DF2": [-0.88, 0.58, 7.5, 8.5, 9.3], "r²SCAN+rVV10": [-1.04, 0.55, 7.8, 8.8, 9.5], "optB88-vdW": [-0.75, 0.69, 6.4, 7.6, 8.5], "RPBE": [-0.71, 0.67, 6.7, 7.8, 8.7], "bonds_at_the_saddle": "C–C 1.88 Å", "log10_prefactor": 13.7}, {"step": "CH3C* → CH2C* + H*", "times": "2", "rev-vdW-DF2": [0.04, 0.61, 7.1, 8.0, 8.7], "r²SCAN+rVV10": [-0.03, 0.6, 7.2, 8.1, 8.8], "optB88-vdW": [0.12, 0.67, 6.4, 7.5, 8.2], "RPBE": [0.21, 0.72, 5.9, 7.1, 7.9], "bonds_at_the_saddle": "C–H 1.66 Å", "log10_prefactor": 13.4}, {"step": "CH2C* → CHC* + H*", "times": "2", "rev-vdW-DF2": [-0.31, 0.39, 10.2, 10.7, 11.1], "r²SCAN+rVV10": [0.37, 10.4, 10.9, 11.2], "optB88-vdW": [-0.2, 0.46, 9.4, 10.0, 10.5], "RPBE": [-0.21, 0.46, 9.4, 10.1, 10.5], "bonds_at_the_saddle": "C–H 1.52 Å", "log10_prefactor": 14.1}, {"step": "2 CHC* → CCHCHC*", "rev-vdW-DF2": [-0.2, 1.27, -0.8, 1.6, 3.3], "r²SCAN+rVV10": [-0.11, 1.41, -2.3, 0.4, 2.2], "optB88-vdW": [-0.28, 1.22, -0.3, 2.0, 3.6], "RPBE": [-0.21, 1.32, -1.3, 1.1, 2.9], "bonds_at_the_saddle": "C–C 2.02 Å", "log10_prefactor": 12.8}, {"step": "CH* → C* + H*", "times": "2", "rev-vdW-DF2": [-0.12, 0.9, 5.1, 6.6, 7.6], "r²SCAN+rVV10": [-0.23, 0.88, 5.3, 6.8, 7.8], "optB88-vdW": [-0.03, 1.01, 4.0, 5.7, 6.8], "RPBE": [-0.03, 0.97, 4.4, 6.0, 7.1], "bonds_at_the_saddle": "C–H 1.47 Å", "log10_prefactor": 14.5}, {"step": "2 H* → H2*, with no saddle by assumption", "times": "8", "note": "Many starts of H2* fell apart as they relaxed on the learned potential PET-MAD, so the simulation lets it split and rejoin with no saddle, beside any path that has one. DFT didn't test that.", "reaction_energy_eV": {"rev-vdW-DF2": 0.81, "r²SCAN+rVV10": 0.92, "optB88-vdW": 0.74, "RPBE": 0.74}}, {"step": "H2* → H2(g)", "times": "8", "rev-vdW-DF2": [0.53, 0.53, 9.0, 9.9, 10.5], "r²SCAN+rVV10": [0.68, 0.68, 7.4, 8.6, 9.4], "optB88-vdW": [0.47, 0.47, 9.6, 10.4, 10.9], "RPBE": [0.32, 0.32, 11.3, 11.8, 12.1], "log10_prefactor": 14.6}, {"step": "Ru* → Ru(s)", "reaction_energy_eV": {"rev-vdW-DF2": -0.82, "r²SCAN+rVV10": -0.86, "optB88-vdW": -0.75, "RPBE": -0.7}}]}, {"dose": "NH3", "sum": "CCHCHCC* + CCHCHC* + 14 NH3(g) + 5 C* → 14 HCN(g) + 16 H2(g)", "steps": [{"step": "CCHCHCC* → CCHCHC* + C*", "rev-vdW-DF2": [-1.15, 0.76, 5.2, 6.5, 7.5], "r²SCAN+rVV10": [-1.35, 0.71, 5.7, 7.0, 7.9], "optB88-vdW": [-0.95, 0.93, 3.5, 5.1, 6.3], "RPBE": [-0.91, 0.91, 3.6, 5.2, 6.4], "bonds_at_the_saddle": "C–C 1.83 Å", "log10_prefactor": 13.3}, {"step": "CCHCHC* → 2 CHC*", "times": "2", "rev-vdW-DF2": [0.2, 1.47, -1.1, 1.5, 3.4], "r²SCAN+rVV10": [0.11, 1.52, -1.6, 1.1, 3.0], "optB88-vdW": [0.28, 1.5, -1.4, 1.2, 3.1], "RPBE": [0.21, 1.53, -1.7, 1.0, 2.9], "bonds_at_the_saddle": "C–C 2.02 Å", "log10_prefactor": 14.5}, {"step": "NH3(g) → NH3*", "times": "14", "rev-vdW-DF2": [-1.22, 0.0, 5.3, 5.2, 5.2], "r²SCAN+rVV10": [-1.32, 0.0, 5.3, 5.2, 5.2], "optB88-vdW": [-1.22, 0.0, 5.3, 5.2, 5.2], "RPBE": [-0.73, 0.0, 5.3, 5.2, 5.2]}, {"step": "CHC* → CH* + C*", "times": "4", "rev-vdW-DF2": [-1.05, 0.52, 7.7, 8.6, 9.2], "r²SCAN+rVV10": [-1.2, 0.52, 7.7, 8.6, 9.2], "optB88-vdW": [-0.97, 0.58, 7.0, 8.1, 8.8], "RPBE": [-0.96, 0.55, 7.3, 8.3, 9.0], "bonds_at_the_saddle": "C–C 1.92 Å", "log10_prefactor": 13.2}, {"step": "NH3* → NH2* + H*", "times": "14", "rev-vdW-DF2": [-0.46, 0.87, 4.3, 5.6, 6.5], "r²SCAN+rVV10": [-0.56, 0.86, 4.4, 5.7, 6.6], "optB88-vdW": [0.93, 3.6, 5.0, 6.1], "RPBE": [-0.27, 1.05, 2.3, 4.0, 5.2], "bonds_at_the_saddle": "N–H 1.40 Å", "log10_prefactor": 13.3}, {"step": "NH2* → NH* + H*", "times": "14", "rev-vdW-DF2": [-0.64, 0.71, 7.3, 8.4, 9.1], "r²SCAN+rVV10": [-0.74, 0.71, 7.3, 8.3, 9.1], "optB88-vdW": [-0.54, 0.81, 6.3, 7.5, 8.4], "RPBE": [-0.46, 0.83, 6.0, 7.3, 8.2], "bonds_at_the_saddle": "N–H 1.40 Å", "log10_prefactor": 14.6}, {"step": "CH* → C* + H*", "times": "4", "values": "as above"}, {"step": "NH* → H* + N*", "times": "14", "rev-vdW-DF2": [-0.03, 1.23, 1.7, 3.8, 5.2], "r²SCAN+rVV10": [-0.09, 1.28, 1.2, 3.3, 4.8], "optB88-vdW": [0.03, 1.25, 1.4, 3.5, 5.0], "RPBE": [-0.01, 1.16, 2.4, 4.4, 5.7], "bonds_at_the_saddle": "N–H 1.52 Å", "log10_prefactor": 14.5}, {"step": "C* + N* → CN*", "times": "14", "rev-vdW-DF2": [0.94, 2.12, -9.3, -5.4, -2.7], "r²SCAN+rVV10": [1.04, 2.25, -10.7, -6.6, -3.6], "optB88-vdW": [0.81, 2.11, -9.2, -5.3, -2.6], "RPBE": [0.79, 2.06, -8.7, -4.9, -2.2], "bonds_at_the_saddle": "C–N 1.76 Å", "log10_prefactor": 13.2}, {"step": "CN* + H* → HCN*", "times": "14", "rev-vdW-DF2": [0.34, 0.84, 4.1, 5.6, 6.8], "r²SCAN+rVV10": [0.49, 0.92, 3.2, 5.0, 6.2], "optB88-vdW": [0.28, 0.84, 4.1, 5.7, 6.8], "RPBE": [0.34, 0.85, 4.0, 5.6, 6.7], "bonds_at_the_saddle": "C–H 1.44 Å", "log10_prefactor": 13.0}, {"step": "HCN* → HCN(g)", "times": "14", "rev-vdW-DF2": [2.44, 2.44, -8.7, -4.2, -1.1], "r²SCAN+rVV10": [2.66, 2.66, -11.1, -6.2, -2.8], "optB88-vdW": [2.3, 2.3, -7.2, -3.0, 0.0], "RPBE": [1.6, 1.6, 0.3, 3.2, 5.2], "log10_prefactor": 17.2}, {"step": "2 H* → H2*, with no saddle by assumption", "times": "16", "values": "as above"}, {"step": "H2* → H2(g)", "times": "16", "values": "as above"}]}]}, "competing_reactions": {"fastest_steps_of_each_reactant_and_ligand": {"Ru(EtCp)(dmpd)*": [{"step": "Ru(EtCp)(dmpd)* → Ru(cyclo[C(CHCH3)CHCHCHCH])(dmpd)* + H*", "values": "as above"}, {"step": "Ru(EtCp)(dmpd)* → Ru(EtCp)* + dmpd*", "note": "Its top isn't a converged saddle, but is held where a learned potential's was.", "rev-vdW-DF2": [-3.43, 0.49, 8.2, 9.0, 9.6], "r²SCAN+rVV10": [-3.63, 0.44, 8.8, 9.5, 10.0], "optB88-vdW": [-3.33, 0.52, 8.0, 8.8, 9.4], "RPBE": [-3.06, 0.54, 7.7, 8.7, 9.3], "log10_prefactor": 13.4}, {"step": "Ru(EtCp)(dmpd)* → Ru(CH3C(CH2)CC(CH2)CH3)(EtCp)* + H*", "rev-vdW-DF2": [-3.09, 0.87, 6.5, 7.9, 8.9], "r²SCAN+rVV10": [-3.3, 0.92, 6.0, 7.5, 8.5], "optB88-vdW": [-2.87, 0.96, 5.6, 7.1, 8.2], "RPBE": [-2.33, 0.74, 7.9, 9.0, 9.8], "bonds_at_the_saddle": "C–H 1.60 Å", "log10_prefactor": 15.5}, {"step": "Ru(EtCp)(dmpd)* → Ru(EtCp)(dmpd)(g)", "rev-vdW-DF2": [1.8, 1.8, -1.7, 1.8, 4.1], "r²SCAN+rVV10": [2.29, 2.29, -6.8, -2.5, 0.5], "optB88-vdW": [1.74, 1.74, -1.1, 2.2, 4.6], "RPBE": [-0.75, 0.0, 13.0, 13.1, 13.1], "log10_prefactor": 17.6}], "NH3*": [{"step": "NH3* → NH2* + H*", "values": "as above"}, {"step": "NH3* → NH3(g)", "rev-vdW-DF2": [1.22, 1.22, 3.1, 5.1, 6.5], "r²SCAN+rVV10": [1.32, 1.32, 2.0, 4.2, 5.7], "optB88-vdW": [1.22, 1.22, 3.1, 5.1, 6.5], "RPBE": [0.73, 0.73, 8.3, 9.4, 10.2], "log10_prefactor": 15.8}, {"step": "NH3* + N* → NH2* + NH*", "rev-vdW-DF2": [-0.43, 1.14, 1.4, 3.2, 4.5], "r²SCAN+rVV10": [-0.47, 1.2, 0.7, 2.6, 4.0], "optB88-vdW": [-0.44, 1.14, 1.3, 3.1, 4.4], "RPBE": [-0.26, 1.24, 0.3, 2.3, 3.7], "bonds_at_the_saddle": "N–H 1.24 Å, N–H 1.47 Å", "log10_prefactor": 13.2}], "dmpd*": [{"step": "dmpd* → CH3C(CH2)CC(CH2)CH3* + H*", "values": "as above"}], "(EtCp)*": [{"step": "(EtCp)* → cyclo[C(CHCH3)CHCHCHCH]* + H*", "rev-vdW-DF2": [-0.62, 0.0, 13.0, 13.1, 13.1], "r²SCAN+rVV10": [-0.72, 0.0, 13.0, 13.1, 13.1], "optB88-vdW": [-0.56, 0.07, 13.0, 13.1, 13.1], "RPBE": [-0.52, 0.06, 13.0, 13.1, 13.1], "bonds_at_the_saddle": "C–H 1.44 Å", "log10_prefactor": 13.1}, {"step": "(EtCp)* → cyclo[C(CH2CH2)CHCHCHCH]* + H*", "rev-vdW-DF2": [-0.31, 0.46, 9.1, 9.7, 10.1], "r²SCAN+rVV10": [-0.39, 0.47, 9.0, 9.6, 10.1], "optB88-vdW": [-0.23, 0.55, 8.1, 8.9, 9.5], "RPBE": [-0.12, 0.64, 7.1, 8.1, 8.7], "bonds_at_the_saddle": "C–H 1.56 Å", "log10_prefactor": 13.7}]}, "the_precursor_alone": {"about": "One dose and purge of the precursor on the clean face at 400 °C, in rev-vdW-DF2's simulation.", "gases_given_off_less_taken_up_per_nm2": {"H2(g)": 5.0, "Ru(EtCp)(dmpd)(g)": -0.59}, "left_on_each_nm2": {"C*": 4.1, "CCHCHC*": 0.59, "CCHCHCC*": 0.31, "C2*": 0.071}, "one_of_its_routes": "Ru(EtCp)(dmpd)(g) → Ru(s) + CCHCHCC* + CCHCHC* + 8 H2(g) + 5 C*", "steps": [{"step": "Ru(EtCp)(dmpd)(g) → Ru(EtCp)(dmpd)*", "values": "as above"}, {"step": "Ru(EtCp)(dmpd)* → Ru(cyclo[C(CHCH3)CHCHCHCH])(dmpd)* + H*", "values": "as above"}, {"step": "Ru(cyclo[C(CHCH3)CHCHCHCH])(dmpd)* → Ru(dmpd)* + cyclo[C(CHCH3)CHCHCHCH]*", "values": "as above"}, {"step": "Ru(dmpd)* → Ru* + dmpd*", "values": "as above"}, {"step": "dmpd* → CH3C(CH2)CC(CH2)CH3* + H*", "values": "as above"}, {"step": "CH3C(CH2)CC(CH2)CH3* → CH3C(CH)CC(CH2)CH3* + H*", "values": "as above"}, {"step": "CH3C(CH)CC(CH2)CH3* → CH3C(CH)CC(CH)CH3* + H*", "values": "as above"}, {"step": "CH3C(CH)CC(CH)CH3* → CH3C(C)CC(CH)CH3* + H*", "values": "as above"}, {"step": "cyclo[C(CHCH3)CHCHCHCH]* → cyclo[C(CHCH2)CHCHCHCH]* + H*", "values": "as above"}, {"step": "cyclo[C(CHCH2)CHCHCHCH]* → cyclo[C(CHCH)CHCHCHCH]* + H*", "values": "as above"}, {"step": "CH3C(C)CC(CH)CH3* → CH3C(C)CH* + CH3CC*", "values": "as above"}, {"step": "cyclo[C(CHCH)CHCHCHCH]* → cyclo[C(CHC)CHCHCHCH]* + H*", "values": "as above"}, {"step": "cyclo[C(CHC)CHCHCHCH]* → CHCHCHCHCCHC*", "values": "as above"}, {"step": "CHCHCHCHCCHC* → CCHCHCHCCHC* + H*", "values": "as above"}, {"step": "CCHCHCHCCHC* → CCHCCHCHCC* + H*", "values": "as above"}, {"step": "CCHCCHCHCC* → CHCCHCHCC* + C*", "values": "as above"}, {"step": "CHCCHCHCC* → CCHCHCC* + CH*", "values": "as above"}, {"step": "CH3C(C)CH* → CH3CC* + CH*", "values": "as above"}, {"step": "CH3CC* → CH3C* + C*", "times": "2", "values": "as above"}, {"step": "CH3C* → CH2C* + H*", "times": "2", "values": "as above"}, {"step": "CH2C* → CHC* + H*", "times": "2", "values": "as above"}, {"step": "2 CHC* → CCHCHC*", "values": "as above"}, {"step": "CH* → C* + H*", "times": "2", "values": "as above"}, {"step": "2 H* → H2*, with no saddle by assumption", "times": "8", "values": "as above"}, {"step": "H2* → H2(g)", "times": "8", "values": "as above"}, {"step": "Ru* → Ru(s)", "values": "as above"}]}, "by_thermodynamics": {"about": "Each reactant's most favourable overall reaction by itself or with the film, whatever its rate, among the calculated solids and this network's gases, by rev-vdW-DF2's free energy at 300 °C.", "Ru(EtCp)(dmpd)": {"reaction": "Ru(EtCp)(dmpd)(g) → Ru(s) + 9 C(s) + 5 CH4(g)", "electronic energy, and free energy at 200, 300 and 400 °C with each gas at 1 bar, in eV": {"rev-vdW-DF2": [-5.27, -7.92, -8.41, -8.88], "r²SCAN+rVV10": [-5.35, -8.01, -8.5, -8.97], "optB88-vdW": [-5.42, -8.07, -8.56, -9.03], "RPBE": [-4.61, -7.27, -7.76, -8.23]}, "agreement": "The functionals agree on the sign at 300 °C, where they differ by up to 0.80 eV, or 10% of its mean size."}, "NH3": {"reaction": "NH3(g) → 3/2 H2(g) + 1/2 N2(g)", "electronic energy, and free energy at 200, 300 and 400 °C with each gas at 1 bar, in eV": {"rev-vdW-DF2": [0.84, -0.01, -0.12, -0.24], "r²SCAN+rVV10": [0.99, 0.14, 0.03, -0.09], "optB88-vdW": [0.77, -0.08, -0.19, -0.31], "RPBE": [0.8, -0.05, -0.16, -0.28]}, "agreement": "The functionals disagree on the sign at 300 °C, where they differ by up to 0.22 eV, or 176% of its mean size."}}, "decomposition_in_the_gas": {"method": "Single points in Gaussian bases in our DFT code, on PBE0-D3(BJ) structures, for the single steps that a search with the learned potential OrbMol-v2 found likeliest. Saddles have transition-state theory's rates, and bonds that break without one a ceiling, from rejoining at every collision. The rates are for 10 Pa of the vapour in 100 Pa of N2, and are forward ones alone, so less is lost where the products rejoin. Surfaces, chains and routes of several steps aren't counted, and can be far faster. Against 5 measured rates of silanes' and aluminium alkyls' eliminations at high pressure, the rates were off by a mean factor of 18.1 in ωB97M-V, 19.8 in PBE0-D3(BJ) and 86.0 in r²SCAN-D4. As free-energy barriers, in ωB97M-V, 8 differences between them of over 0.2 eV (0.68 on average) were 29% off, and 100% had the right sign. So ωB97M-V missed our pass mark (tenfold, with differences under 50% off and 85% right in sign). No transition metal's rate was checked, nor the slowing at low pressure. These rates aren't in the simulation.", "Ru(EtCp)(dmpd)": {"fastest_at_400_°C": "Ru(EtCp)(dmpd) → Ru(cyclo[C(CH2)CHCHCHCH])(dmpd) + CH3", "log10 of a ceiling on the calculated channels' forward rate per second at 200, 300 and 400 °C": {"ωB97M-V": [-18.6, -11.9, -7.2], "PBE0-D3(BJ)": [-16.9, -10.5, -6.0], "r²SCAN-D4": [-13.4, -7.6, -3.6], "ωB97M(2)": [-18.8, -12.1, -7.4]}}, "NH3": {"fastest_at_400_°C": "NH3 → NH2 + H", "log10 of a ceiling on the calculated channels' forward rate per second at 200, 300 and 400 °C": {"ωB97M-V": [-38.2, -29.6, -23.6], "PBE0-D3(BJ)": [-36.8, -28.6, -22.7], "r²SCAN-D4": [-36.3, -28.1, -22.3], "ωB97M(2)": [-38.4, -29.8, -23.8], "CCSD(T)": [-37.9, -29.4, -23.5]}}}}, "simulated_growth": {"about": "Simulated every 25 °C. Growth is the metal's atoms a nm² in the last cycle, and counts from 0.15. It's unlimited, as in chemical vapour deposition, if it's over 30 or if a dose of the precursor by itself still deposits over a quarter as much after 200 to 1,900 s of it, on the shared steps, which lack any traps or routes that this cycle's add. That deposit may then still be changing, by tenfold or more. What one reactant deposits otherwise is named at about that share, and etching is a net loss of the metal. Such rates assume an endless supply of gas. Self-limited growth needn't be saturated, since the cycle may clear the residues that stop a reactant by itself. A window is where growth is self-limited, the metal's share of the deposit is within 9 at.% of the film's, the precursor doesn't go on depositing with its residues, and no foreign solid is named. One is named only if it's favoured at the end of every dose (in unlimited growth, of the precursor's), among the elements and the incomplete set of compounds, nearly all binary, that were calculated. The face also has to hold over one atom a nm² of each of its foreign elements, even if only in whole ligands, so a solid may be favoured within a window too. Of several, the one that gains most for each of its atoms is named, though another may be more stable. All four functionals put every checked deposition from a halide, a carbonyl or RuO4 too far uphill, by about half of its enthalpy's mean size, so a lack of growth, or etching, may be false even where they agree.", "doubt": "The precursor's carbon has no sink in the model's main runs, so any that stays shuts the face, and limits the growth by assumption. A lack of deposition by the precursor alone, or a window's upper end, is therefore no sign that it's stable. In the other limit, if its carbon can also become graphite with no barrier, which may be too easy, the precursor alone first goes on depositing at 300 °C in rev-vdW-DF2. Only bare C atoms and chains become graphite, so any other fragments can jam the face, and delay that by over 100 K.", "rev-vdW-DF2": {"outcomes": {"50 to 325 °C": "no growth of Ru, with solid C favoured", "350 to 375 °C": "self-limited growth, with solid C favoured", "400 to 650 °C": "self-limited growth"}, "°C": [100, 150, 200, 250, 300, 350, 400], "Ru in a cycle": [0, 0, 0, 0, 0, 0.18, 0.22], "Ru from the precursor alone, with no sink for its carbon": [0, 0, 0, 0, 0, 0, 0], "Ru from the precursor alone, if its residues can form solids, and its carbon graphite, with no barrier": [0, 0.03, 0, 0, 0.2, 5.8, 49], "C left in broken ligands by its first dose": [18, 17, 14, 11, 9.8, 8.9, 8.3], "at_325_°C_where_the_cycles_give_no_growth": {"left_on_each_nm2": {"N*": 7.5, "CCHCHC*": 2.5, "C*": 1.5, "CN*": 0.47}, "most_limiting_step": "CCHCHC* → 2 CHC*, in the dose and purge of NH3. Its barrier on the bare face is 1.47 eV. Made ten times faster both ways, it raises the growth a few cycles later from 0.11 to 0.19, the most of 30 tried that pile up no residue. Over the last 20 of 200 more cycles the mean growth is 0.19 with that haste, and 0.11 without."}}, "r²SCAN+rVV10": {"outcomes": {"50 to 350 °C": "no growth of Ru, with solid C favoured", "375 to 400 °C": "self-limited growth, with solid C favoured", "425 to 650 °C": "self-limited growth"}, "°C": [100, 150, 200, 250, 300, 350, 400], "Ru in a cycle": [0, 0, 0, 0, 0, 0, 0.44], "Ru from the precursor alone, with no sink for its carbon": [0, 0, 0, 0, 0, 0, 0], "Ru from the precursor alone, if its residues can form solids, and its carbon graphite, with no barrier": [0, 0, 0, 0, 0, 0.57, 5.5], "C left in broken ligands by its first dose": [19, 20, 18, 17, 15, 14, 13], "at_350_°C_where_the_cycles_give_no_growth": {"left_on_each_nm2": {"N*": 8.1, "CCHCHC*": 2.7, "CCHCHCC*": 1.1, "CCHCHCCHC*": 0.42}, "most_limiting_step": "C* + N* → CN*, in the dose and purge of NH3. Its barrier on the bare face is 2.25 eV. Made ten times faster both ways, it raises the growth a few cycles later from 0.0022 to 0.078, the most of 31 tried that pile up no residue. Over the last 20 of 200 more cycles the mean growth is 0.079 with that haste, and 0.0022 without."}}, "optB88-vdW": {"outcomes": {"50 to 350 °C": "no growth of Ru, with solid C favoured", "375 to 525 °C": "no growth of Ru", "550 to 650 °C": "self-limited growth"}, "°C": [100, 150, 200, 250, 300, 350, 400], "Ru in a cycle": [0, 0, 0, 0.0072, 0.017, 0.035, 0.072], "Ru from the precursor alone, with no sink for its carbon": [0, 0, 0, 0, 0, 0, 0], "Ru from the precursor alone, if its residues can form solids, and its carbon graphite, with no barrier": [0, 0, 0, 0, 1.8, 8.3, 110], "C left in broken ligands by its first dose": [18, 16, 14, 11, 8.1, 6.9, 6.3], "at_400_°C_where_the_cycles_give_no_growth": {"left_on_each_nm2": {"N*": 4.3, "C*": 3.9}, "most_limiting_step": "Ru(EtCp)(dmpd)* → Ru(cyclo[C(CHCH3)CHCHCHCH])(dmpd)* + H*, in the dose and purge of Ru(EtCp)(dmpd). Its barrier on the bare face is 0.50 eV. Made ten times faster both ways, it raises the growth a few cycles later from 0.072 to 0.24, the most of 41 tried that pile up no residue. Over the last 20 of 200 more cycles the mean growth is 0.24 with that haste, and 0.072 without."}}, "RPBE": {"outcomes": {"50 to 650 °C": "no growth of Ru"}, "°C": [100, 150, 200, 250, 300, 350, 400], "Ru in a cycle": [0, 0, 0, 0, 0, 0, 0], "Ru from the precursor alone, with no sink for its carbon": [0, 0, 0, 0, 0, 0, 0], "Ru from the precursor alone, if its residues can form solids, and its carbon graphite, with no barrier": [0, 0, 0, 0, 0, 0, 0], "C left in broken ligands by its first dose": [0, 0, 0, 0, 0, 0, 0], "at_400_°C_where_the_cycles_give_no_growth": {"left_on_each_nm2": {"N*": 4.0}, "most_limiting_step": "Ru(EtCp)(dmpd)* → Ru(cyclo[C(CHCH3)CHCHCHCH])(dmpd)* + H*, in the dose and purge of Ru(EtCp)(dmpd). Its barrier on the bare face is 0.30 eV. Made ten times faster both ways, it raises the growth a few cycles later from 2.3e-07 to 1.8e-06, the most of 35 tried that pile up no residue. Over the last 20 of 200 more cycles the mean growth is 1.8e-06 with that haste, and 2.3e-07 without."}}, "rev-vdW-DF2, if every adsorbate crowds every other": {"50 to 350 °C": "no growth of Ru, with solid C favoured", "375 °C": "self-limited growth, with solid C favoured", "400 to 650 °C": "self-limited growth"}}, "one_simulated_cycle": {"about": "Cycle 4 of rev-vdW-DF2's simulation at 400 °C, on each nm². Only the largest amounts are given.", "doses": [{"dose": "Ru(EtCp)(dmpd)", "gases_given_off_less_taken_up": {"H2(g)": 1.6, "Ru(EtCp)(dmpd)(g)": -0.22, "N2(g)": 0.15}, "left_after_its_purge": {"C*": 4.4, "N*": 4.3, "CCHCHCC*": 0.19, "C2*": 0.065}}, {"dose": "NH3", "gases_given_off_less_taken_up": {"H2(g)": 580, "NH3(g)": -390, "N2(g)": 190, "HCN(g)": 3.1}, "left_after_its_purge": {"N*": 4.6, "C*": 4.2}}]}, "simulated_window_up_to_400_°C": {"rev-vdW-DF2": "400 °C", "r²SCAN+rVV10": "none", "optB88-vdW": "none", "RPBE": "none", "agreement": "The functionals disagree on whether there is one.", "rev-vdW-DF2, if every adsorbate crowds every other": "400 °C", "what the precursor's own deposition leaves of each window if its carbon can also become graphite with no barrier": {"rev-vdW-DF2": "none"}, "caveat": "Within rev-vdW-DF2's window, a long dose of the precursor by itself favours solid C. It might go on decomposing on that solid, which the model can't show, so a real window may end far lower.", "solids_within_a_cycle": "At 400 °C rev-vdW-DF2 favours solid C after Ru(EtCp)(dmpd), by 0.47 eV an atom. The model keeps such atoms on top, for another dose to remove, so a real film may be less pure, or that solid.", "self-limited growth, without the window's other conditions": {"rev-vdW-DF2": "350 to 400 °C", "r²SCAN+rVV10": "375 to 400 °C", "optB88-vdW": "none", "RPBE": "none"}}}